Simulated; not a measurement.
{"material": "amorphous Ge₁₀Se₅₇S₃₃", "family": "selector and phase-change alloys", "design": {"base": "Se", "second": "Ge", "second_percent": 10, "third": "S", "third_percent": 33, "fourth": null, "fourth_percent": 0}, "nominal_atomic_percent": {"Ge": 10.0, "S": 33.0, "Se": 57.0}, "method": "One cell of this glass, which learned potentials quenched from the melt and DFT then relaxed. One cell's values scatter about the glass's. The melts were cooled under a load, which was chosen to bring six trial glasses near their measured densities. So fast a quench leaves more disorder than a real glass has, and the composition may really crystallise or unmix. VASP then calculated the cells in r²SCAN+rVV10 at one k-point, without spin. A cell counts as relaxed if no force is over 0.15 eV/Å. A learned potential proposes how the ions follow a strain or a field, and directions in which it slides are pinned. That can leave one cell's modulus a fifth too high. The moduli are Voigt's averages, an upper bound. Neighbours are counted within 0.4 Å of the sum of their covalent radii but not across four-membered rings, and their means are over the atoms. The mean bond length averages each kind of bond's median. The formation energy is from the elements' crystals and molecules, whose runs had their own cutoff and k-meshes, with no correction. The electrons' responses are plain r²SCAN's. The spectrum is of independent electrons on a finer mesh, with the empty bands raised by HSE06's shift. Tauc's line is fitted where α is 100,000 to 400,000 per cm. The index is at 1550 nm, from that spectrum alone. The index leaves out the defects' absorption, below the Tauc gap or under 0.25 eV in r²SCAN. A nearly gapless cell's index can be a fifth from the others'.", "check_against_measurements": {"summary": "Against measurements on chalcogenide films and glasses, this method's mean error, and its root-mean-square error in a change, were: density 3% low and 4% (32 cases, and 1 with no value); Young's modulus 14% low and 20% (32 cases); index 7% high and 11% (18 cases); dielectric constant κ 4% high and 24% (8 cases, and 2 with no value); Tauc gap 22% low and 29% (27 cases). Over amorphous materials of all sorts, they were 1% high and 2% for 50 bond lengths, and 1% high and 13% for 53 coordination numbers. Between like materials the Tauc gap did no better than predicting no change. There were too few cases to judge dielectric constant κ. No formation energy or thermal conductivity was compared.", "properties": {"density": {"bar": "met", "least_change_taken_as_resolved": "10%"}, "Young's modulus": {"bar": "missed, with an error in a change of 20%, against a bar of 13% and 44% for predicting no change", "least_change_taken_as_resolved": "22%"}, "refractive index": {"bar": "missed, with an error in a change of 11%, against a bar of 3.5% and 22% for predicting no change", "least_change_taken_as_resolved": "13%"}, "mean bond length": {"bar": "missed, with an error in a change of 2.7% among films, against a bar of 2% and 22% for predicting no change", "least_change_taken_as_resolved": "4%"}, "mean coordination number": {"bar": "missed, with an error in a change of 13% (15% among films), against a bar of 10% and 69% for predicting no change", "least_change_taken_as_resolved": "17%"}}, "failed": {"Tauc gap, between like materials": "an error in a change of 29%, against a bar of 9% and 24% for predicting no change"}}, "atoms_in_the_cell": {"Ge": 10, "S": 33, "Se": 57}, "density_g_per_cm3": 3.557, "youngs_modulus_gpa": 11.952, "mean_coordination": 2.2, "mean_bond_length_angstrom": 2.28, "formation_energy_ev_per_atom": -0.0, "static_dielectric_constant": 6.7, "refractive_index": 2.366, "tauc_gap_ev": 1.791, "bulk_modulus_gpa": 10.275, "shear_modulus_gpa": 4.575, "electronic_dielectric_constant": 5.661, "hse06_gap_between_levels_at_gamma_ev": 2.132, "failures": [], "structure_from_the_learned_potential": {"cubic_cell_side_angstrom": 14.341, "positions_angstrom": {"Ge": [[6.405, 4.253, 13.146], [6.966, 0.813, 10.382], [11.296, 10.776, 3.264], [7.856, 8.18, 9.866], [0.918, 4.66, 5.296], [12.671, 4.228, 9.985], [3.193, 5.274, 14.185], [11.312, 7.509, 3.435], [0.123, 4.589, 12.914], [9.714, 10.023, 11.884]], "S": [[4.061, 9.849, 10.495], [6.097, 7.954, 8.482], [10.938, 9.07, 1.891], [2.413, 9.637, 4.692], [12.088, 5.829, 8.509], [10.0, 12.465, 2.624], [0.717, 2.427, 8.098], [1.949, 0.64, 11.337], [11.442, 4.93, 6.785], [0.146, 5.235, 10.778], [8.19, 0.624, 3.469], [0.731, 10.171, 0.228], [2.902, 0.822, 0.85], [10.765, 10.303, 5.398], [6.784, 11.343, 1.456], [13.699, 9.352, 10.792], [2.504, 8.559, 9.848], [4.058, 13.544, 0.932], [2.036, 3.568, 13.36], [9.48, 5.489, 6.505], [1.884, 9.74, 6.646], [6.601, 9.378, 0.957], [7.694, 2.419, 13.397], [6.392, 1.024, 12.616], [7.028, 5.952, 3.675], [13.682, 5.164, 3.805], [10.767, 1.962, 1.59], [10.783, 8.104, 12.352], [5.658, 2.236, 5.059], [14.092, 1.943, 1.982], [10.203, 0.394, 12.496], [6.535, 7.893, 4.04], [2.753, 10.274, 0.506]], "Se": [[3.838, 13.975, 10.928], [14.3, 6.554, 14.305], [3.307, 6.88, 6.671], [3.879, 1.048, 5.546], [10.597, 5.402, 2.668], [1.179, 6.033, 7.237], [8.268, 13.655, 7.538], [8.399, 2.612, 9.825], [4.974, 3.765, 11.314], [13.993, 9.651, 6.726], [13.588, 11.366, 3.431], [11.592, 13.733, 5.738], [8.08, 13.12, 9.823], [8.212, 3.678, 6.354], [0.618, 13.373, 10.45], [3.551, 11.99, 13.698], [13.664, 13.441, 6.772], [6.393, 1.803, 3.004], [7.385, 9.662, 11.634], [2.971, 4.684, 4.048], [14.061, 11.893, 1.183], [10.217, 11.436, 13.719], [4.725, 13.371, 6.394], [12.66, 9.24, 12.708], [10.21, 0.612, 7.223], [11.176, 4.034, 11.831], [1.773, 6.263, 1.454], [1.462, 0.882, 2.692], [13.357, 12.938, 12.035], [5.144, 4.412, 0.835], [2.668, 11.696, 3.932], [4.316, 5.931, 10.695], [12.778, 2.933, 13.153], [5.15, 8.531, 2.425], [13.138, 2.055, 9.091], [8.748, 13.183, 13.295], [1.264, 8.339, 11.611], [10.476, 10.788, 9.765], [11.358, 13.827, 10.933], [7.79, 6.167, 12.972], [9.813, 8.818, 8.644], [4.333, 4.892, 5.967], [4.516, 11.211, 8.935], [12.363, 0.492, 1.476], [4.875, 0.927, 9.208], [9.998, 8.213, 5.292], [13.549, 11.506, 8.077], [4.909, 12.136, 4.416], [8.435, 5.947, 1.937], [8.076, 11.529, 3.258], [0.363, 2.405, 5.919], [5.988, 9.835, 7.432], [13.687, 7.394, 3.772], [9.897, 2.02, 3.632], [6.946, 3.679, 8.301], [3.825, 7.052, 12.732], [8.397, 6.003, 10.713]]}}, "structure_relaxed_by_dft": {"cubic_cell_side_angstrom": 14.316, "positions_angstrom": {"Ge": [[6.42, 4.246, 13.105], [7.002, 0.872, 10.306], [11.249, 10.705, 3.17], [7.746, 8.234, 9.863], [0.883, 4.661, 5.394], [12.592, 4.224, 10.054], [3.189, 5.246, 14.217], [11.293, 7.439, 3.36], [0.076, 4.739, 12.941], [9.787, 9.99, 11.739]], "S": [[4.176, 10.007, 10.52], [5.948, 8.018, 8.492], [10.965, 8.995, 1.783], [2.384, 9.56, 4.776], [11.942, 5.711, 8.47], [9.96, 12.413, 2.512], [0.862, 2.459, 8.242], [2.084, 0.676, 11.386], [11.387, 4.692, 6.782], [14.193, 5.548, 10.866], [8.198, 0.541, 3.554], [0.692, 10.213, 0.26], [2.705, 0.824, 0.944], [10.738, 10.211, 5.309], [6.764, 11.228, 1.339], [13.811, 9.493, 10.883], [2.693, 8.61, 9.955], [3.968, 13.59, 0.958], [2.022, 3.678, 13.154], [9.468, 5.28, 6.35], [1.859, 9.667, 6.734], [6.59, 9.237, 0.915], [7.722, 2.403, 13.325], [6.442, 0.991, 12.554], [6.989, 5.863, 3.734], [13.592, 5.092, 3.887], [10.663, 1.928, 1.552], [10.857, 8.031, 12.093], [5.554, 2.266, 4.815], [13.947, 1.868, 2.209], [10.192, 0.379, 12.365], [6.486, 7.812, 4.038], [2.715, 10.309, 0.561]], "Se": [[3.905, 13.92, 10.797], [0.072, 6.667, 0.051], [3.239, 6.836, 6.834], [3.881, 1.004, 5.453], [10.56, 5.318, 2.624], [1.041, 6.085, 7.292], [8.315, 13.854, 7.374], [8.407, 2.706, 9.791], [4.994, 3.823, 11.26], [13.94, 9.692, 6.772], [13.516, 11.361, 3.425], [11.674, 13.779, 5.651], [8.121, 13.175, 9.627], [8.086, 3.554, 6.312], [0.716, 13.392, 10.473], [3.484, 12.016, 13.728], [13.723, 13.485, 6.726], [6.384, 1.58, 2.88], [7.415, 9.737, 11.642], [2.948, 4.672, 4.18], [14.008, 11.938, 1.189], [10.389, 11.394, 13.563], [4.903, 13.388, 6.307], [12.673, 9.121, 12.725], [10.314, 0.75, 7.099], [11.093, 3.835, 11.877], [1.797, 6.138, 1.594], [1.35, 0.767, 2.832], [13.346, 12.91, 11.942], [5.136, 4.279, 0.819], [2.664, 11.61, 4.009], [4.243, 6.022, 10.77], [12.826, 2.96, 13.208], [5.141, 8.413, 2.384], [13.281, 2.073, 9.275], [8.808, 13.074, 13.162], [1.395, 8.446, 11.671], [10.442, 10.758, 9.585], [11.381, 13.78, 10.809], [7.798, 6.187, 12.98], [9.651, 8.802, 8.525], [4.232, 4.836, 6.171], [4.461, 11.314, 8.859], [12.25, 0.451, 1.505], [4.898, 0.986, 9.124], [9.956, 8.127, 5.198], [13.539, 11.582, 8.077], [4.922, 12.062, 4.353], [8.355, 5.807, 1.972], [8.04, 11.481, 3.136], [0.41, 2.404, 6.078], [5.875, 9.852, 7.365], [13.643, 7.324, 3.795], [9.812, 2.045, 3.597], [6.891, 3.741, 8.301], [3.934, 7.068, 12.871], [8.418, 6.079, 10.723]]}}, "run_times": ["melt and quench on a learned NEP in LAMMPS, and an anneal on PET-MAD-S 1.6, 6 runs (100 atoms): 660 to 834 s each on 4 vCPUs (Intel Xeon).", "r²SCAN+rVV10 relaxation in VASP, 6 runs (100 atoms): 384 to 5,780 s each on 16 vCPUs (AMD EPYC, Intel Xeon).", "r²SCAN response to a field in VASP, 3 runs (100 atoms): 1,317 to 2,269 s each on 16 vCPUs (AMD EPYC, Intel Xeon).", "r²SCAN+rVV10 force constants in VASP, 3 runs (100 atoms): 550 to 756 s each on 16 vCPUs (AMD EPYC, Intel Xeon).", "r²SCAN+rVV10 elastic constants in VASP, 6 runs (100 atoms): 978 to 1,594 s each on 16 vCPUs (AMD EPYC).", "HSE06 levels in VASP, 4 runs (100 atoms): 236 to 313 s each on 16 vCPUs (AMD EPYC, Intel Xeon).", "r²SCAN optical spectrum in VASP, 4 runs (100 atoms): 496 to 1,413 s each on 16 vCPUs (AMD EPYC, Intel Xeon).", "r²SCAN response to a field in VASP, with no result: 3,800 s on 16 vCPUs (Intel Xeon)."]}